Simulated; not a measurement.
{"formula": "CrFe2B4", "space_group": "Immm", "property": "plasma frequency and Fermi velocity", "method": {"name": "r²SCAN", "program": "The DFT code and BoltzTraP2 26.3.1", "known_error": "In our tests on 28 metals, its plasma frequencies missed the measured ones by 13% in the median and were mostly too high, most of all in the magnets Fe and FeSn, at 1.7 and 2.6 times the measured."}, "notes": ["BoltzTraP2 interpolated the bands from 795 irreducible k-points. The sums over the Fermi surface are at 300 K, without spin–orbit coupling. The plasma frequency is Drude's, unscreened. All electrons are taken to have one mean free path λ, which isn't calculated. Correlations that make electrons heavier are left out.", "These are the figures of the magnetic order that is given, and can change much with that order.", "The remaining notes are on the crystal's structure and ground state.", "r²SCAN puts the magnetic metals Cr, Fe and Co too low in energy beside many of their compounds, so one that has been made can seem unstable, most of all where that element is among its competing phases.", "r²SCAN can give a metal moments that are too large, or that the real one lacks, and can choose the wrong order."], "structure": {"cell": {"a": 2.989, "b": 2.954, "c": 12.474}, "sites": [["Cr", "2a", 0, 0, 0], ["Fe", "4j", 0.5, 0, 0.3157], ["B", "4i", 0, 0, 0.4317], ["B", "4j", 0.5, 0, 0.1463]], "relaxed_in": "r²SCAN", "starting_structure": "a calculated one, made by putting other elements into a structure from the Materials Project or the Crystallography Open Database and relaxing it with the learned potential PET-OMat"}, "values": {"plasma_frequency_eV": 2.86, "rms_fermi_velocity_1e5_m_per_s": 2.92, "resistivity_times_mean_free_path_1e-16_ohm_m2": 19.4, "lowest_plasma_frequency_eV": 2.26, "highest_plasma_frequency_eV": 3.46, "resistivity_times_mean_free_path_along_best_axis_1e-16_ohm_m2": 13.5, "resistivity_times_mean_free_path_along_worst_axis_1e-16_ohm_m2": 32.0}, "ground_state": {"method": "r²SCAN", "program": "dft", "energy_above_hull_meV_per_atom": 10, "magnetic_order": "antiferromagnetic"}, "notes_on_the_results": {"notes": ["The plasma frequency is 3.46 eV along a, 2.74 along b and 2.26 along c, with a root mean square of 2.86. On their own k-mesh, these sums have 0.29 states per eV and atom at the Fermi level.", "The resistivity times λ is 13.5 × 10⁻¹⁶ Ω m² along a, 20.3 along b and 32.0 along c, with a harmonic mean of 19.4."]}, "run_times": {"this_property": ["r²SCAN single point with band energies, 6 runs (14 atoms, 792 k-points, spin-polarised): from 18 s (bands at 397 k-points) to 26 s (bands at 320 k-points) on 16 vCPUs (AMD EPYC), summing to 2.3 min.", "BoltzTraP2, band interpolation and Boltzmann transport, 3 runs (14 atoms, 14 bands): from 8 s (140 irreducible k-points) to 11 s (795 irreducible k-points) on 4 vCPUs (AMD EPYC), summing to 27 s.", "Together these used 38 vCPU-minutes."]}}